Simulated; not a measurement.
{"formula": "ZnMoO4", "space_group": "P-1", "property": "Bader charges", "method": {"name": "r²SCAN, with Bader's analysis of the density", "program": "our DFT code", "known_error": "In our tests on over 100 crystals, our DFT code's and VASP's mean charges of an element differed by 0.01 e in the median, and by about 0.3 e at most, in perchlorates, where our DFT code's match a calculation with all the electrons."}, "notes": ["Sites are numbered by element in the order of the structure's list, and are given only where an element's atoms differ by 0.05 e or more.", "A Bader charge is not an oxidation state: in a salt it's usually smaller, and in an alloy it also counts how the atoms share the space.", "Our own script averages the atoms' charges, and gives any maximum of the density on a bond between two like atoms of a non-metal or metalloid to those atoms.", "The remaining notes are on the crystal's structure and ground state.", "In a wide-gap oxide of Ti, V, Nb, Ta, Mo or W, the gap in r²SCAN is typically 0 to 15% below the measured edge of absorption, by our tests."], "structure": {"cell": {"a": 6.955, "b": 8.34, "c": 9.695, "alpha": 96.58, "beta": 107.02, "gamma": 101.71}, "sites": [["Zn", "2i", 0.0322, 0.1144, 0.2877], ["Zn", "2i", 0.2537, 0.6952, 0.9099], ["Zn", "2i", 0.4662, 0.3056, 0.512], ["Mo", "2i", 0.0226, 0.2964, 0.625], ["Mo", "2i", 0.3003, 0.3969, 0.1602], ["Mo", "2i", 0.4943, 0.0108, 0.2433], ["O", "2i", 0.0221, 0.123, 0.7141], ["O", "2i", 0.0487, 0.2681, 0.1432], ["O", "2i", 0.1425, 0.2723, 0.4837], ["O", "2i", 0.1523, 0.4805, 0.7531], ["O", "2i", 0.2347, 0.7005, 0.4612], ["O", "2i", 0.2546, 0.5619, 0.0725], ["O", "2i", 0.2643, 0.867, 0.7625], ["O", "2i", 0.3396, 0.9048, 0.0699], ["O", "2i", 0.3507, 0.1372, 0.3181], ["O", "2i", 0.441, 0.289, 0.0768], ["O", "2i", 0.4467, 0.4775, 0.3501], ["O", "2i", 0.4501, 0.135, 0.6465]], "relaxed_in": "r²SCAN", "starting_structure": "a measured one from the Crystallography Open Database"}, "values": {"mean_charges_e": {"Zn": 1.46, "Mo": 2.75, "O": -1.05}, "charges_of_unlike_sites_e": {"O1": -1.06, "O2": -1.1, "O3": -1.12, "O4": -1.02, "O5": -1.02, "O6": -0.99, "O7": -1.1, "O8": -0.96, "O9": -1.15, "O10": -1.02, "O11": -1.09, "O12": -1.01}, "mean_basin_volumes_Å3": {"Zn": 9.2, "Mo": 11.1, "O": 16.2}}, "ground_state": {"method": "r²SCAN", "program": "our DFT code", "energy_above_hull_meV_per_atom": 0, "magnetic_order": "none"}, "run_times": {"this_property": ["Our DFT code, r²SCAN single point with Bader charges (36 atoms, 90 k-points): 26 s on 16 vCPUs (AMD EPYC)."]}}